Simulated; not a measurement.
{"title": "On amorphous HfO₂ with 6.7 F per nm², one Hf atom takes 2 py", "sort": "ligand addition", "process": "A model of a step in thermal atomic layer etching. Materials and reagents are varied systematically, so this pair needn't be a known or workable etch.", "surface": "amorphous HfO₂ with 6.7 F per nm². The reacting atom is one of the top Hf atoms, chosen for its bonds to F. As prepared it has 5 F and 1 O as neighbours, of which 1 F is terminal. But the starting surface here is a rebuilt form that a search found, 0.21 eV below the prepared one in r²SCAN+rVV10, in which the Hf atom has 5 F and 1 O as neighbours. An O and an F beside that atom have traded sites.", "notation": "Each energy is that of its equation's right side less the left, so it's negative where energy is released. What isn't in square brackets is a gas. py is pyridine.", "series": [{"series": "On fluorides and fluorinated surfaces, a metal atom takes 2 py", "what_changes": "the surface", "here": "amorphous HfO₂ with 6.7 F per nm²"}, {"series": "On surfaces of HfO₂ that end in a halide, a metal atom takes 2 py", "what_changes": "the face or the site", "here": "amorphous HfO₂ with 6.7 F per nm²"}, {"series": "On amorphous HfO₂ with 6.7 F per nm², one Hf atom takes 2 of a neutral base", "what_changes": "the ligand", "here": "py"}, {"series": "On amorphous HfO₂ with 6.7 F per nm², one Hf atom takes one py after another", "what_changes": "their number", "here": 2}], "method": {"slab": "The slab was cut from a glass that the learned potential PET-MAD-S 1.6 quenched from the melt, and that r²SCAN+rVV10 relaxed to zero stress. Its lower part is held, and carries three split water molecules. That potential placed the water, and annealed the slab, and r²SCAN+rVV10 then chose among several forms. The top's F atoms took the places of the hydroxyls from four split water molecules. For this record DFT relaxed all but the 49 held atoms of the slab's 97 (Hf₂₈H₆O₅₅F₈), in a periodic cell of 11.05 by 10.82 Å at 92° (1.19 nm²) that is 32.5 Å high.", "dft": "Plane-wave PAW DFT in our DFT code, with a cutoff of 570 eV (around which the plane waves fade out), the Γ point alone, Gaussian smearing of 0.02 eV and a dipole correction. Each gas is one molecule in a box, at the same cutoff. Structures were converged on r²SCAN+rVV10's own forces, to 0.03 eV/Å unless a doubt says otherwise, by our optimiser, in which a learned potential only chooses the next point. Each energy is then a single point with a search for lower electronic states, magnetic ones included. The values in HSE06-D3(BJ), rev-vdW-DF2, RPBE and ωB97M-V are such single points on r²SCAN+rVV10's structures, and not those methods' own minima or saddles. RPBE has no dispersion term, so can put a state that dispersion binds, as it does a large adsorbed molecule, far too high.", "search": "Each changed surface was searched with the potential PET-MAD-S 1.6, learned from r²SCAN without spin, with D3(BJ) added, in 144 to 528 relaxations from random starts, short hot dynamics, ligands placed anew and hops of anions. Only forms in which every ligand is whole and bonded to the reacting atom, and no other metal atom has moved by over 1.6 Å, were counted. Those counts include a deeper search, from new starts and with more moves of anions, for the surface with 2 py on its Hf atom and the surface without its Hf atom and 4 F. The vacancy was also searched without the limit on moves, which gained 0.1 eV at most. More starts were then made from these states' forms and their relatives' (with other ligands, or more or fewer, on this slab or a like one), and most were first relaxed and ranked with a second learned potential. Such a start led DFT to the given form of [the starting surface]. This record's counts and times leave out that ranking, and the starts that weren't kept. Molecules' shapes and spins were searched with the learned potential OrbMol-v2. DFT relaxed the lowest one or few of each, and its own lowest is given. A lower form may exist."}, "known_errors": ["This sort of step hasn't been checked against measurements on surfaces.", "A search with twice the effort and another seed led DFT to a form of one of the changed surfaces over 0.1 eV lower in 11 of 46 repeated cases (by up to 1.33 eV). Those repeats were made without any deeper search. On halides, slabs with 1.5 to 2.1 times the atoms changed 12 cases' energies by 0.076 eV on average (2.1% of their mean size), and by at most 0.22. VASP, on the same structures and where it found the same total moments, changed 26 cases' energies by 0.035 eV on average (1.3% of their mean size), and by at most 0.18. A finer k-mesh changed 24 cases' energies by 0.007 eV on average (0.2% of their mean size), and by at most 0.08.", "With two or more ligands on the atom, one search alone can miss a far lower form. ", "Molecules and crystals passed our check of the changes between like cases, against measured or tabulated enthalpies, which include the vibrations that these energies lack. r²SCAN+rVV10's mean errors, with their shares of the enthalpies' mean size, were 0.17 eV (5%) for 19 sublimations of halides, 0.10 eV (9%) for 13 gaseous dimers and adducts, 0.31 eV (33%) for 9 gas reactions that each exchange two to four F for Cl (half of it from InF₃ alone) and 0.33 eV (35%) for 4 reactions that form gaseous acetylacetonates. In the first two groups its values mostly lie above the enthalpies. On r²SCAN+rVV10's structures the four shares were 4, 8, 50 and 52% in HSE06-D3(BJ); 11, 10, 39 and 46% in rev-vdW-DF2; 43, 42, 41 and 53% in RPBE; 4, 5, 35 and 24% in ωB97M-V.", "Energies are electronic ones, extrapolated to no smearing, with no zero-point, thermal or entropy terms and no spin–orbit coupling. They hold for this slab and coverage, and the slab's size wasn't varied for this case.", "These are differences between minima. No barrier was calculated, nor any decomposition of the ligands, and each gas is the one written molecule, though some would condense or form larger ones."], "doubts": ["This is one patch of 1.2 nm² of one glass, whose sites differ from each other and from other patches'."], "values": [{"quantity": "energy to take up the last ligand", "definition": "[the surface with 1 py on its Hf atom] + pyridine → [the surface with 2 py on its Hf atom]", "eV": {"r²SCAN+rVV10": -1.15, "HSE06-D3(BJ)": -1.2, "rev-vdW-DF2": -1.1, "RPBE": -0.54, "ωB97M-V": -1.09}, "agreement": "The 4 methods with dispersion agree on the sign, and span 0.11 eV, or 10% of r²SCAN+rVV10's value. RPBE, without dispersion, has the same sign as r²SCAN+rVV10."}, {"quantity": "energy for the atom to leave with its ligands", "definition": "[the surface with 2 py on its Hf atom] → [the surface without its Hf atom and 4 F] + HfF₄(py)₂", "eV": {"r²SCAN+rVV10": 4.55, "HSE06-D3(BJ)": 4.35, "rev-vdW-DF2": 3.57, "RPBE": 0.98, "ωB97M-V": 4.69}, "agreement": "The 4 methods with dispersion agree on the sign, and span 1.12 eV, or 25% of r²SCAN+rVV10's value. RPBE, without dispersion, has the same sign as r²SCAN+rVV10."}, {"quantity": "energy for the atom to leave as its plain halide", "definition": "[the starting surface] → [the surface without its Hf atom and 4 F] + HfF₄", "eV": {"r²SCAN+rVV10": 4.53, "HSE06-D3(BJ)": 4.27, "rev-vdW-DF2": 3.63, "RPBE": 1.97, "ωB97M-V": 4.66}, "agreement": "The 4 methods with dispersion agree on the sign, and span 1.03 eV, or 23% of r²SCAN+rVV10's value. RPBE, without dispersion, has the same sign as r²SCAN+rVV10."}, {"quantity": "energy of the whole removal from this site", "definition": "[the starting surface] + 2 pyridine → [the surface without its Hf atom and 4 F] + HfF₄(py)₂", "eV": {"r²SCAN+rVV10": 2.25, "HSE06-D3(BJ)": 2.15, "rev-vdW-DF2": 1.63, "RPBE": 0.8, "ωB97M-V": 2.38}, "agreement": "The 4 methods with dispersion agree on the sign, and span 0.75 eV, or 33% of r²SCAN+rVV10's value. RPBE, without dispersion, has the same sign as r²SCAN+rVV10."}], "notes": ["In the search for the surface with 1 py on its Hf atom, the learned potential met a form 0.30 eV below its own lowest, in which a ligand was no longer bonded to the reacting atom, and which DFT didn't calculate. That form was passed over, so the state may be metastable.", "With 1 py, 1 of the surface's own O has changed site. That state's energy includes this, on which the methods can differ much.", "In the search for the surface with 2 py on its Hf atom, the learned potential met a form 0.32 eV below its own lowest, in which a ligand was no longer bonded to the reacting atom, and which DFT didn't calculate. That form was passed over, so the state may be metastable.", "With 2 py, 1 of the surface's own O has changed site. That state's energy includes this, on which the methods can differ much.", "Around the vacancy, 1 of the surface's own O has changed site. That state's energy includes this, on which the methods can differ much."], "states": {"about": "All of these are r²SCAN+rVV10's, unless a key names another method. An atom's number is its place in the cell, and a bonded neighbour is any atom within about 1.3 times the sum of the covalent radii. A slab's gap and edges are those of the whole thin slab at its k-points, surface states and underside included, so they aren't the material's own. Where a molecule has no bound empty level, its LUMO is a state of its box. The dipole is the whole cell's, and is positive where its positive end is on top. Numbers differ from state to state. Positions are those of the reacting atom, its ligands and their bonded neighbours, or of the atoms around a vacancy, with the vacuum along +z.", "each": [{"state": "the starting surface", "formula": "Hf₂₈H₆O₅₅F₈", "other_starts_relaxed_by_dft_lie_higher_by_eV": [0.21], "bonded_neighbours_Å": {"Hf55": "F97 1.88, F72 2.07, F94 2.12, F96 2.16, F95 2.20, O81 1.94"}, "bonds_that_tie_it_to_the_surface_Å": {"Hf55": [1.94, 2.07, 2.12, 2.16, 2.2]}, "bader_charges_e": {"Hf55": 2.83}, "gap_eV": {"r²SCAN+rVV10": 4.42, "HSE06-D3(BJ)": 5.53}, "band_edges_from_the_vacuum_eV": {"r²SCAN+rVV10": {"highest_filled": -7.47, "lowest_empty": -3.05}, "HSE06-D3(BJ)": {"highest_filled": -8.19, "lowest_empty": -2.66}}, "dipole_e_Å": -0.63, "positions_Å": "Hf55 4.42 5.08 17.03; F72 5.22 3.18 17.17; O81 6.02 6.02 16.47; F94 3.00 6.65 17.15; F95 2.74 3.65 16.98; F96 3.51 5.46 15.11; F97 4.49 5.29 18.90"}, {"state": "the surface with 1 py on its Hf atom", "formula": "Hf₂₈C₅H₁₁NO₅₅F₈", "other_starts_relaxed_by_dft_lie_higher_by_eV": [0.02, 0.02, 0.03], "bonded_neighbours_Å": {"Hf55": "O81 2.01, O51 2.31, F97 2.05, F96 2.12, F95 2.14, F94 2.26, F72 2.28, N98 2.33"}, "bonds_that_tie_it_to_the_surface_Å": {"Hf55": [2.01, 2.05, 2.12, 2.14, 2.26, 2.28, 2.31]}, "ligands'_bonds_to_metal_atoms_Å": ["py: N98–Hf55 2.33"], "rise_from_its_starting_place_Å": -0.65, "bader_charges_e": {"Hf55": 2.8, "N98": -1.34, "sum over the ligands": 0.13}, "gap_eV": {"r²SCAN+rVV10": 3.38, "HSE06-D3(BJ)": 4.46}, "dipole_e_Å": 0.62}, {"state": "the surface with 2 py on its Hf atom", "formula": "Hf₂₈C₁₀H₁₆N₂O₅₅F₈", "other_starts_relaxed_by_dft_lie_higher_by_eV": [0.29, 0.47], "bonded_neighbours_Å": {"Hf55": "O81 1.92, F97 2.00, F96 2.08, F94 2.15, F70 2.18, N109 2.36, N98 2.40"}, "bonds_that_tie_it_to_the_surface_Å": {"Hf55": [1.92, 2.0, 2.08, 2.15, 2.18]}, "ligands'_bonds_to_metal_atoms_Å": ["py: N98–Hf55 2.40", "py: N109–Hf55 2.36"], "rise_from_its_starting_place_Å": -0.18, "bader_charges_e": {"Hf55": 2.75, "N98": -1.35, "N109": -1.36, "sum over the ligands": 0.22}, "gap_eV": {"r²SCAN+rVV10": 2.81, "HSE06-D3(BJ)": 3.87}, "band_edges_from_the_vacuum_eV": {"r²SCAN+rVV10": {"highest_filled": -4.84, "lowest_empty": -2.03}, "HSE06-D3(BJ)": {"highest_filled": -5.53, "lowest_empty": -1.66}}, "dipole_e_Å": 1.15, "positions_Å": "Hf55 4.61 5.71 16.86; F70 6.78 5.63 16.91; O81 3.39 5.40 15.40; F94 3.02 7.13 17.15; F96 5.49 7.21 15.72; F97 5.12 3.78 16.79; N98 5.34 7.28 18.52; C99 5.11 8.60 18.41; C100 5.61 9.53 19.31; C101 6.37 9.07 20.37; C102 6.62 7.70 20.49; C103 6.09 6.85 19.54; H104 4.51 8.92 17.56; H105 5.41 10.57 19.13; H106 6.79 9.76 21.09; H107 7.22 7.30 21.30; H108 6.27 5.78 19.59; N109 3.59 4.96 18.84; C110 2.73 5.73 19.54; C111 2.12 5.31 20.69; C112 2.39 4.03 21.18; C113 3.28 3.24 20.48; C114 3.86 3.73 19.32; H115 2.54 6.71 19.13; H116 1.43 5.97 21.20; H117 1.91 3.67 22.08; H118 3.53 2.24 20.80; H119 4.55 3.12 18.76"}, {"state": "pyridine", "formula": "C₅H₅N", "bader_charges_e": {"N1": -1.24}}, {"state": "the surface without its Hf atom and 4 F", "formula": "Hf₂₇H₆O₅₅F₄", "other_starts_relaxed_by_dft_lie_higher_by_eV": [0.21, 0.35, 0.42], "bonded_neighbours_Å": {"F92": "Hf82 1.91", "Hf82": "F92 1.91, O81 1.96, O67 1.99, O76 2.11, O54 2.18", "Hf77": "O23 2.00, O51 2.01, O73 2.07, O76 2.15, O53 2.24, O64 2.26", "Hf72": "O23 1.98, O57 1.99, O51 2.07, O65 2.08, F80 2.23, F75 2.34", "Hf70": "F69 1.89, O55 2.01, O78 2.05, O60 2.07, O66 2.11", "Hf24": "O44 2.00, O64 2.01, O25 2.02, O51 2.08, O10 2.11, O79 2.23", "O79": "Hf48 1.99, Hf38 2.20, Hf24 2.23", "Hf38": "O34 1.99, O29 2.05, O10 2.09, O55 2.13, O79 2.20, O83 2.29, O44 2.34"}, "gap_eV": {"r²SCAN+rVV10": 4.35, "HSE06-D3(BJ)": 5.45}, "dipole_e_Å": -0.44, "positions_Å": "Hf24 4.00 3.95 12.77; Hf38 6.21 5.76 11.69; Hf70 7.59 6.55 15.21; Hf72 4.60 1.57 15.97; Hf77 2.01 3.12 15.26; O79 4.14 6.14 12.36; Hf82 1.89 7.03 15.51; F92 3.17 6.84 16.91"}, {"state": "HfF₄(py)₂", "formula": "HfC₁₀H₁₀N₂F₄", "other_starts_relaxed_by_dft_lie_higher_by_eV": [0.0], "bonded_neighbours_Å": {"Hf1": "F4 1.91, F5 1.92, F3 1.96, F2 1.96, N6 2.41, N17 2.41"}, "bader_charges_e": {"Hf1": 2.8, "F2": -0.76, "F3": -0.76, "F4": -0.73, "F5": -0.73, "N6": -1.34, "N17": -1.34}, "homo_lumo_gap_eV": {"r²SCAN+rVV10": 4.81, "HSE06-D3(BJ)": 5.58}, "positions_Å": "Hf1 7.30 8.53 9.79; F2 8.08 9.11 11.49; F3 7.31 8.40 7.84; F4 7.07 6.67 10.18; F5 5.55 9.26 10.04; N6 9.63 8.04 9.39; C7 10.57 8.30 10.31; C8 11.90 7.96 10.12; C9 12.27 7.33 8.94; C10 11.30 7.06 7.99; C11 9.99 7.43 8.25; H12 10.22 8.78 11.21; H13 12.63 8.19 10.89; H14 13.31 7.05 8.77; H15 11.54 6.56 7.06; H16 9.19 7.25 7.54; N17 8.01 10.76 9.21; C18 8.14 11.15 7.93; C19 8.47 12.45 7.58; C20 8.67 13.39 8.58; C21 8.53 12.99 9.91; C22 8.20 11.67 10.18; H23 7.96 10.38 7.20; H24 8.56 12.71 6.54; H25 8.92 14.41 8.34; H26 8.67 13.69 10.72; H27 8.09 11.31 11.19"}, {"state": "HfF₄", "formula": "HfF₄", "bonded_neighbours_Å": {"Hf1": "F5 1.89, F2 1.89, F4 1.89, F3 1.89"}, "bader_charges_e": {"Hf1": 2.78, "F5": -0.69}}]}, "run_times": ["r²SCAN+rVV10 relaxation in our DFT code, with the learned potential PET-MAD choosing the steps, 19 runs (92 to 119 atoms): 44 to 554 s each on 16 vCPUs (AMD EPYC, AMD EPYC 9755, Intel Xeon).", "r²SCAN+rVV10 single point in our DFT code, with a search for lower electronic states, 19 runs (92 to 119 atoms): 86 to 640 s each on 16 vCPUs (AMD EPYC, AMD EPYC 9755, Intel Xeon).", "search for low forms with the learned potential PET-MAD and D3(BJ), 6 runs (92 to 119 atoms): 970 to 3,805 s each on 16 vCPUs (AMD EPYC, Intel Xeon).", "search for low forms with the learned potential PET-MAD and D3(BJ), 2 runs (92 to 97 atoms): 1,340 to 1,864 s each on 32 vCPUs (AMD EPYC, Intel Xeon).", "rev-vdW-DF2 single point in our DFT code, with a search for lower electronic states, 5 runs (92 to 119 atoms): 51 to 135 s each on 16 vCPUs (AMD EPYC, AMD EPYC 9755, Intel Xeon 6975P-C).", "RPBE single point in our DFT code, with a search for lower electronic states, 5 runs (92 to 119 atoms): 41 to 106 s each on 16 vCPUs (AMD EPYC, AMD EPYC 9755, Intel Xeon, Intel Xeon 6975P-C).", "HSE06-D3(BJ) single point in our DFT code, with a search for lower electronic states (97 atoms): 20 s on one H100.", "ωB97M-V single point in our DFT code, with a search for lower electronic states (97 atoms): 52 s on one H100.", "HSE06-D3(BJ) single point in our DFT code, with a search for lower electronic states, 3 runs (92 to 119 atoms): 565 to 822 s each on 16 vCPUs (AMD EPYC, AMD EPYC 9755, Intel Xeon).", "ωB97M-V single point in our DFT code, with a search for lower electronic states, 3 runs (92 to 119 atoms): 1,708 to 3,207 s each on 16 vCPUs (AMD EPYC, Intel Xeon).", "search for a molecule's low forms with the learned potential OrbMol-v2, 3 runs (5 to 27 atoms): 16 to 78 s each on 8 vCPUs (Intel Xeon).", "r²SCAN+rVV10 relaxation of a molecule in our DFT code, with the learned potential OrbMol-v2 choosing the steps, 4 runs (5 to 27 atoms): 21 to 208 s each on 16 vCPUs (AMD EPYC).", "r²SCAN+rVV10 single point of a molecule in our DFT code, with a search for lower electronic states, 2 runs (5 to 11 atoms): 57 to 74 s each on 8 vCPUs (AMD EPYC).", "rev-vdW-DF2 single point of a molecule in our DFT code, with a search for lower electronic states, 2 runs (5 to 11 atoms): 22 to 30 s each on 8 vCPUs (AMD EPYC).", "RPBE single point of a molecule in our DFT code, with a search for lower electronic states, 2 runs (5 to 11 atoms): 11 to 16 s each on 8 vCPUs (AMD EPYC).", "HSE06-D3(BJ) single point of a molecule in our DFT code, with a search for lower electronic states (11 atoms): 37 s on 8 vCPUs (AMD EPYC).", "ωB97M-V single point of a molecule in our DFT code, with a search for lower electronic states (11 atoms): 92 s on 8 vCPUs (AMD EPYC).", "HSE06-D3(BJ) single point in our DFT code, with a search for lower electronic states (92 atoms): 20 s on one H200.", "ωB97M-V single point in our DFT code, with a search for lower electronic states (92 atoms): 46 s on one H200.", "r²SCAN+rVV10 single point of a molecule in our DFT code, with a search for lower electronic states, 2 runs (27 atoms): 209 to 241 s each on 16 vCPUs (AMD EPYC 9755).", "rev-vdW-DF2 single point of a molecule in our DFT code, with a search for lower electronic states (27 atoms): 115 s on 16 vCPUs (Intel Xeon).", "RPBE single point of a molecule in our DFT code, with a search for lower electronic states (27 atoms): 23 s on 16 vCPUs (AMD EPYC).", "HSE06-D3(BJ) single point of a molecule in our DFT code, with a search for lower electronic states (27 atoms): 235 s on 16 vCPUs (Intel Xeon).", "ωB97M-V single point of a molecule in our DFT code, with a search for lower electronic states (27 atoms): 260 s on 16 vCPUs (AMD EPYC).", "HSE06-D3(BJ) single point of a molecule in our DFT code, with a search for lower electronic states (5 atoms): 11 s on one H200.", "ωB97M-V single point of a molecule in our DFT code, with a search for lower electronic states (5 atoms): 17 s on one H100."]}